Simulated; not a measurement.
{"formula": "ScHfPTe", "space_group": "R3m", "property": "plasma frequency and Fermi velocity", "method": {"name": "r²SCAN", "program": "The DFT code and BoltzTraP2 26.3.1", "known_error": "In our tests on 28 metals, its plasma frequencies missed the measured ones by 13% in the median and were mostly too high, most of all in the magnets Fe and FeSn, at 1.7 and 2.6 times the measured."}, "notes": ["BoltzTraP2 interpolated the bands from 5538 irreducible k-points. The sums over the Fermi surface are at 300 K, without spin–orbit coupling. The plasma frequency is Drude's, unscreened. All electrons are taken to have one mean free path λ, which isn't calculated. Correlations that make electrons heavier are left out."], "caution": "Some of these results are doubtful; see the notes after them.", "values": {"plasma_frequency_eV": 1.05, "rms_fermi_velocity_1e5_m_per_s": 2.84, "resistivity_times_mean_free_path_1e-16_ohm_m2": 136, "lowest_plasma_frequency_eV": 0.81, "highest_plasma_frequency_eV": 1.15, "resistivity_times_mean_free_path_along_best_axis_1e-16_ohm_m2": 115, "resistivity_times_mean_free_path_along_worst_axis_1e-16_ohm_m2": 212}, "structure": {"cell": {"a": 3.818, "c": 20.276}, "sites": [["Sc", "3a", 0, 0, 0], ["Hf", "3a", 0, 0, 0.2007], ["P", "3a", 0, 0, 0.5981], ["Te", "3a", 0, 0, 0.7698]], "relaxed_in": "r²SCAN", "starting_structure": "a calculated one from the Alexandria database"}, "ground_state": {"method": "r²SCAN", "program": "dft", "energy_above_hull_meV_per_atom": 100, "magnetic_order": "none"}, "notes_on_the_results": {"notes": ["The plasma frequency is 1.15 eV in the ab plane and 0.81 along c, with a root mean square of 1.05. On their own k-mesh, these sums have 0.11 states per eV and atom at the Fermi level.", "The resistivity times λ is 115 × 10⁻¹⁶ Ω m² in the ab plane and 212 along c, with a harmonic mean of 136.", "In this method it has few carriers, whose number rests on a slight overlap of the bands, so these figures are only rough.", "The remaining notes are on the crystal's structure and ground state.", "The ground state's bands, in r²SCAN, touch or overlap only slightly, and that functional can close a real gap."]}, "run_times": {"this_property": ["r²SCAN single point with band energies, 6 runs (4 atoms, 500 k-points): from 11 s (bands at 98 k-points) to 30 s (bands at 320 k-points) on 4 vCPUs (Intel Xeon), summing to 2.2 min.", "r²SCAN single point with band energies, 4 runs (4 atoms, 500 k-points): from 11 s (bands at 663 k-points) to 47 s (bands at 2,769 k-points) on 16 vCPUs, summing to 97 s.", "BoltzTraP2, band interpolation and Boltzmann transport, 4 runs (4 atoms, 3 bands): from 3 s (98 irreducible k-points) to 17 s (1,794 irreducible k-points) on 4 vCPUs (AMD EPYC), summing to 27 s.", "BoltzTraP2, band interpolation and Boltzmann transport (4 atoms, 3 bands, 5,538 irreducible k-points): 1.9 min on 32 vCPUs (AMD EPYC).", "Together these used 98 vCPU-minutes."]}}